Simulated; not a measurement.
{"formula": "MgZn2", "space_group": "P6_3/mmc", "property": "surface energy and work function", "of": {"face": "(1 0 -1 1)", "terminations": ["2 Zn, with Zn at 0.32 Å beneath it as cut", "Mg, with MgZn at 0.69 Å beneath it as cut"]}, "method": {"name": "r²SCAN on a slab", "program": "dft", "known_error": "In our r²SCAN tests, work functions were 0.2 eV too low on average and up to 0.7 (37 faces of 16 crystals), and five elements' mean surface energies within 21% of measurement; compounds' are untested."}, "notes": ["The surface stress is rough: in our test on one face of a metal, it went from 0.8 to 1.9 N/m with the mesh and the thickness.", "The slab's two sides differ, so its energy and stress are their means, and any pair of numbers is in the order of the terminations.", "The slab is bare and stoichiometric. A learned potential (PET-OMat) chose its cut and starting positions, from which r²SCAN relaxed it, with its middle held. A reconstruction may have been missed, and no other thickness was tried."], "structure": {"cell": {"a": 5.131, "c": 8.426}, "sites": [["Mg", "4f", "1/3", "2/3", 0.0625], ["Zn", "2a", 0, 0, 0], ["Zn", "6h", 0.8307, 0.6614, 0.25]], "relaxed_in": "r²SCAN", "starting_structure": "a calculated one from the Materials Project", "slab": {"atoms": 36, "thickness_A": 11.8, "surface_cell": {"a": 5.13, "b": 9.87, "gamma": 74.9}}}, "values": {"mean_surface_energy_J_per_m2": 1.04, "work_function_eV": [4.42, 3.8], "mean_tensile_surface_stress_averaged_over_directions_N_per_m": 1.5, "outer_atoms_move_out_from_slab_middle_A": [{"Zn": -0.08}, {"Mg": -0.18}]}, "ground_state": {"method": "r²SCAN", "program": "dft", "energy_above_hull_meV_per_atom": 0, "magnetic_order": "none"}, "notes_on_the_results": {"notes": ["The cut breaks 38.9 Mg–Zn (3.01 Å), 14.3 Zn–Zn (2.52 to 2.61 Å) and 6.1 Mg–Mg (3.14 Å) bonds per nm², for the two new faces together.", "Another cut of this face gives 1.03 J/m², as the mean of its two sides.", "Another cut of this face gives 1.07 J/m²."]}, "run_times": {"this_property": ["The learned potential PET-OMat, first guess at the structure, which DFT may not use (12 atoms): 9 s on 4 vCPUs (AMD EPYC).", "The learned potential PET-OMat, screening and relaxations of candidate slabs, 3 runs (at most 112 atoms): from 36 s (1 face) to 4.2 min (12 faces) on 16 vCPUs, summing to 5.8 min.", "r²SCAN relaxation in a fixed cell, 8 runs (cell with vacuum, 4 steps): from 19 s (24 atoms, 64 k-points) to 2.4 min (72 atoms, 16 k-points) on 16 vCPUs (AMD EPYC), summing to 10 min.", "r²SCAN single point, 12 runs: from 21 s (24 atoms, 121 k-points, cell with vacuum) to 3.8 min (72 atoms, 36 k-points, cell with vacuum) on 16 vCPUs (AMD EPYC), summing to 16 min.", "r²SCAN single point (12 atoms, 968 k-points): 24 s on 4 vCPUs (AMD EPYC).", "Together these used 8.6 vCPU-hours.", "These runs were for 8 cuts of its faces together."]}}